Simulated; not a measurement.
{"property": "hyperfine couplings of a paramagnetic defect, as ESR and ENDOR would see them", "host": "hafnon, HfSiO₄", "formula": "HfSiO4", "defect": "P on a site of Si next to a vacancy of Si", "symbol": "P_Si–v_Si", "charge": 0, "spin_S": "1/2", "method": "Every coupling is calculated by DFT, and not measured, in the plane-wave PAW program VASP 6.6.1 (a patched build), with the tensors as in Szász, Hornos, Marsman and Gali (Phys. Rev. B 88, 075202). Each is under its method's name: the screened hybrid HSE06; DD-PBE0, an unscreened hybrid with a share of 1/ε∞ = 0.269 of exact exchange (with ε∞ from r²SCAN in our DFT code); the meta-GGA r²SCAN; or the GGA PBEsol. With less exact exchange a trapped carrier tends to spread further. The cell has 180 sites, on r²SCAN's lattice from our DFT code, with the Γ point alone, a cutoff of 400 eV and the PAW files Hf_sv, O, P_GW and Si_GW. The starting structure and the spin came from an earlier search over sites, shapes and spins, in r²SCAN and HSE06 in our DFT code. HSE06 relaxed it at that spin, aiming at forces under 0.05 eV/Å. Each method was then made self-consistent at that one structure and spin, from HSE06's orbitals. The contact term includes VASP's perturbative term for the core's polarisation at O, which VASP finds with a GGA's potential in every method. It leaves out the frozen core's polarisation at Hf, P and Si. No quadrupole coupling is given for Hf, as the field gradient there depends too much on the PAW file or on spin–orbit coupling. The calculation is scalar-relativistic, with no spin–orbit coupling, and so has no g shift and no orbital term. It has no vibrations either. Nuclear spins, moments and abundances are from EasySpin's table, after Stone (IAEA INDC(NDS)-0658 and 0650).", "lab_check": "For nuclei other than transition-metal guests' own, the method passed its check against 73 measured couplings of 45 centres: HSE06's median error in a coupling's size was 7%, with 65 within 30%. DD-PBE0's was 7%, r²SCAN's 10% and PBEsol's 19%. HSE06's median error in 16 measured quadrupole couplings' sizes was 8%, and 58 of 71 centres had the point group of their source's model. Signs weren't checked, and many of the measured values were read from abstracts or from others' tables. Another 8 measured centres have no finished calculation.", "known_error": "In tests in HSE06 on a few centres, the largest coupling of the atom with the most spin changed by up to 7% in a cell twice as large (5 centres, in SiC, AlN, Si₃N₄ and HfO₂), by up to 3% with a higher cutoff and finer grids (9 centres), and by under 1% when relaxed further (10). In the first two of those tests, weaker couplings changed by up to 11% and 6%. All of those were at the Γ point. For five more centres in smaller cells of InGaZnO₄, In₂O₃ and ZnO, three of them at a mean-value point, the higher cutoff and finer grids changed none by over 4%. In narrower gaps the spin reaches further, and the errors are larger: for Se⁺ in Si, in PBEsol, 512 sites on a mesh changed the nearest Si's coupling by about 20%, and a weaker one by over a factor of two. Each PAW file was tested on a few small radicals or free ions, against all-electron X2C in PySCF in the same functional, with the coupling's operator by our own code. Each isotope below has VASP's error in a for the worst test with s-like spin, and for the worst with pure p or d spin, whose a comes from polarisation alone, where there was such a test. Those errors are percentages of the all-electron HSE06 value, and a positive one lies on the side away from zero. With p or d spin, much of r²SCAN's and PBEsol's difference from HSE06 in a is this error in the core's treatment, so b and the atoms' spins compare the functionals more fairly. The field gradients weren't tested in that way. Quadrupole couplings of B, Zn, Ga, Ge and In may be somewhat off. Searching 61 defects again, with three times the random moves, found a lower state at 7 of their 183 stable charges (4%).", "definitions": "Couplings are for H = S·A·I, with the state's whole spin S, and include the sign of the isotope's magnetic moment. The isotropic part a is the contact term. The axial part b is half of the dipolar principal value of largest size, so an axial tensor has a + 2b along its axis and a − b across it. At g = 2, 28.0 MHz splits a line by 1 mT. Vzz is the electric field gradient's principal value of largest size, and η is |Vxx − Vyy|/|Vzz|. In the methods other than HSE06, b and Vzz are from the principal values whose axes lie nearest to HSE06's. An atom's spin is the net spin, in electrons, of all the space that is nearer to it than to any other atom, so a vacancy's is shared among its neighbours. The parts by angular momentum are those within its PAW sphere, which misses much of a diffuse orbital and can take in some of a neighbour's. Places are in Å from the defect's middle. They and the axes are in the Cartesian frame of the primitive cell below. A small v is a vacancy.", "structure_in_HSE06": {"in_words": "One O lies between the sites, with 1 O at 1.31 Å. One P lies on a 4-fold site of Si, with 4 O at 1.54 to 1.55 Å. A 3-fold site of O is empty, 1.35 Å from the O and 5.16 Å from the P. A 4-fold site of Si is empty, 1.13 Å from the O and 3.58 Å from the P. The two empty sites are 1.62 Å apart. Those two atoms are 4.40 Å apart. A host's atom between the sites, with an empty site beside it, has sometimes just swung aside, with its bonds whole.", "atoms_as_element_x_y_z_spin": ["O 0.62 1.08 -0.18 0.68", "P -0.20 -2.94 1.40 0.00", "O 1.04 0.56 0.96 0.26", "O -1.39 -2.94 0.42 0.00", "O 0.97 -2.95 0.41 0.00", "O -0.16 -1.78 2.41 0.00", "O -0.21 -4.13 2.40 0.00", "O -1.50 0.32 1.18 0.00", "O -0.22 -0.93 -1.39 0.03", "Hf -0.20 3.77 -1.55 0.00", "O -0.21 2.37 -3.28 0.00", "Hf -0.20 0.13 -3.05 0.00", "O 3.20 1.55 -0.47 0.00", "O 1.01 3.67 0.32 0.02", "O -1.39 3.59 0.29 0.00", "O -2.27 0.38 -2.65 0.00", "O 1.87 0.38 -2.66 0.00", "Hf -0.36 0.39 2.77 0.00", "Si 3.06 0.34 -1.55 0.00"]}, "spin_on_all_atoms_by_element": {"HSE06": {"Hf": 0.0, "O": 1.0, "P": 0.0, "Si": 0.0}, "DD-PBE0": {"Hf": 0.0, "O": 1.0, "P": 0.0, "Si": 0.0}, "r²SCAN": {"Hf": 0.0, "O": 1.0, "P": 0.0, "Si": 0.0}, "PBEsol": {"Hf": 0.01, "O": 0.99, "P": 0.0, "Si": 0.0}}, "isotopes": {"¹⁷O": {"I": "5/2", "γ/2π_MHz/T": -5.774, "Q_barn": -0.0256, "natural_abundance_percent": 0.038, "tests_on_radicals": {"with s-like spin": {"all_electron_a_in_HSE06_MHz": -275, "VASP's_error_percent": {"HSE06": 3, "r²SCAN": 15, "PBEsol": 6}}, "with pure p spin": {"all_electron_a_in_HSE06_MHz": -58.8, "VASP's_error_percent": {"HSE06": 5, "r²SCAN": 69, "PBEsol": 19}}, "VASP's_error_in_b_in_HSE06_percent": 2}}, "³¹P": {"I": "1/2", "γ/2π_MHz/T": 17.251, "natural_abundance_percent": 100.0, "tests_on_radicals": {"with s-like spin": {"all_electron_a_in_HSE06_MHz": 1159, "VASP's_error_percent": {"HSE06": 2, "r²SCAN": -4, "PBEsol": 3}}, "with pure p spin": {"all_electron_a_in_HSE06_MHz": 131, "VASP's_error_percent": {"HSE06": 14, "r²SCAN": -21, "PBEsol": 31}}, "VASP's_error_in_b_in_HSE06_percent": -1}}, "¹⁷⁷Hf": {"I": "7/2", "γ/2π_MHz/T": 1.728, "Q_barn": 3.37, "natural_abundance_percent": 18.6, "tests_on_radicals": {"with pure d spin": "none", "with s-like spin": {"all_electron_a_in_HSE06_MHz": 511, "VASP's_error_percent": {"HSE06": 10, "r²SCAN": 10, "PBEsol": 12}}, "VASP's_error_in_b_in_HSE06_percent": -7}}, "²⁹Si": {"I": "1/2", "γ/2π_MHz/T": -8.465, "natural_abundance_percent": 4.6832, "tests_on_radicals": {"with s-like spin": {"all_electron_a_in_HSE06_MHz": -416, "VASP's_error_percent": {"HSE06": 1, "r²SCAN": -5, "PBEsol": 2}}, "with pure p spin": {"all_electron_a_in_HSE06_MHz": -145, "VASP's_error_percent": {"HSE06": 3, "r²SCAN": -15, "PBEsol": 8}}, "VASP's_error_in_b_in_HSE06_percent": -1}}}, "about_the_shells": "No symmetry was imposed on the runs. The approximate point group has those of the crystal's operations that keep the nearby atoms within 0.07 Å (0.2 Å in a flexible network, if its bonds match), and the main spins and their couplings within 15%, in HSE06 or on a mesh if one was run. Spins and tensors are averaged over it, since the supercell and its k-point often have less symmetry than the defect. Where they split like nuclei by more than that, the group found is too low. A shell is the nuclei of one element that lie about as far from the defect's middle and whose principal values match within about 5% of the largest, by symmetry or by chance. Its values are their mean, and its place, neighbours and axis are those of one of them. Only the defect's own atoms, those with the most spin and the most strongly coupled are given, and none that lies nearly as close to the defect's image in the next cell. The values are for one frozen structure, whose spin can be gathered on fewer atoms than ESR finds. A real centre that hops or tunnels between like distortions shows their average, and one on another of the host's sites may differ.", "approximate_point_group": "C1", "shells": [{"nucleus": "¹⁷O", "count": 1, "role": "the defect's own and the one with the most spin in HSE06", "place_Å": "0.62 1.08 -0.18", "neighbours": "1 O at 1.31 Å", "spin_on_each_atom": {"HSE06": 0.676, "DD-PBE0": 0.682, "r²SCAN": 0.654, "PBEsol": 0.604}, "spin_in_its_sphere_in_HSE06": {"s": 0.012, "p": 0.57}, "isotropic_a_MHz": {"HSE06": -59.7, "DD-PBE0": -61.6, "r²SCAN": -97.8, "PBEsol": -31.2}, "core's_part_of_a_in_HSE06_MHz": 97.5, "axial_b_MHz": {"HSE06": -117, "DD-PBE0": -118, "r²SCAN": -114, "PBEsol": -103}, "principal_values_in_HSE06_MHz": [-294, 58.1, 56.4], "axis_of_b_in_HSE06": "0.32 0.89 0.32", "quadrupole_coupling_eQVzz/h_MHz": {"HSE06": 19.1, "DD-PBE0": 19.2, "r²SCAN": 18.8, "PBEsol": 17.6}, "η_in_HSE06": 0.55}, {"nucleus": "³¹P", "count": 1, "role": "the defect's own", "place_Å": "-0.20 -2.94 1.40", "from_the_nearest_atom_with_the_most_spin_Å": 4.4, "neighbours": "4 O at 1.54 to 1.55 Å", "spin_on_each_atom": {"HSE06": 0.0, "DD-PBE0": 0.0, "r²SCAN": 0.0, "PBEsol": 0.0}, "isotropic_a_MHz": {"HSE06": -0.25, "DD-PBE0": -0.26, "r²SCAN": -0.35, "PBEsol": -0.32}, "axial_b_MHz": {"HSE06": 0.43, "DD-PBE0": 0.43, "r²SCAN": 0.44, "PBEsol": 0.43}, "principal_values_in_HSE06_MHz": [-0.72, -0.64, 0.62], "axis_of_b_in_HSE06": "0.26 0.91 -0.31"}, {"nucleus": "¹⁷O", "count": 1, "place_Å": "1.04 0.56 0.96", "from_the_nearest_atom_with_the_most_spin_Å": 1.31, "neighbours": "1 O at 1.31 Å and 2 Hf at 2.18 to 2.29 Å", "spin_on_each_atom": {"HSE06": 0.262, "DD-PBE0": 0.26, "r²SCAN": 0.267, "PBEsol": 0.284}, "spin_in_its_sphere_in_HSE06": {"s": 0.005, "p": 0.207}, "isotropic_a_MHz": {"HSE06": -26.5, "DD-PBE0": -27.4, "r²SCAN": -38.9, "PBEsol": -10.9}, "core's_part_of_a_in_HSE06_MHz": 38.0, "axial_b_MHz": {"HSE06": -48.0, "DD-PBE0": -47.7, "r²SCAN": -47.7, "PBEsol": -48.3}, "principal_values_in_HSE06_MHz": [-122, 23.6, 19.5], "axis_of_b_in_HSE06": "0.26 0.90 0.33", "quadrupole_coupling_eQVzz/h_MHz": {"HSE06": -13.9, "DD-PBE0": -14.0, "r²SCAN": -13.9, "PBEsol": -12.8}, "η_in_HSE06": 0.36}, {"nucleus": "¹⁷O", "count": 1, "place_Å": "-0.22 -0.93 -1.39", "from_the_nearest_atom_with_the_most_spin_Å": 2.5, "neighbours": "2 Hf at 1.94 to 1.97 Å", "spin_on_each_atom": {"HSE06": 0.03, "DD-PBE0": 0.029, "r²SCAN": 0.039, "PBEsol": 0.049}, "spin_in_its_sphere_in_HSE06": {"s": 0.002, "p": 0.026}, "isotropic_a_MHz": {"HSE06": -18.0, "DD-PBE0": -17.9, "r²SCAN": -22.2, "PBEsol": -20.0}, "core's_part_of_a_in_HSE06_MHz": 4.09, "axial_b_MHz": {"HSE06": -5.4, "DD-PBE0": -5.27, "r²SCAN": -6.8, "PBEsol": -7.71}, "principal_values_in_HSE06_MHz": [-28.8, -12.6, -12.5], "axis_of_b_in_HSE06": "0.29 0.79 0.54", "quadrupole_coupling_eQVzz/h_MHz": {"HSE06": -0.78, "DD-PBE0": -0.79, "r²SCAN": -0.65, "PBEsol": -0.48}, "η_in_HSE06": 0.99}, {"nucleus": "¹⁷O", "count": 1, "place_Å": "1.01 3.67 0.32", "from_the_nearest_atom_with_the_most_spin_Å": 2.66, "neighbours": "1 Si at 1.63 Å and 2 Hf at 2.13 to 2.23 Å", "spin_on_each_atom": {"HSE06": 0.016, "DD-PBE0": 0.016, "r²SCAN": 0.02, "PBEsol": 0.023}, "spin_in_its_sphere_in_HSE06": {"s": 0.001, "p": 0.014}, "isotropic_a_MHz": {"HSE06": -6.76, "DD-PBE0": -6.76, "r²SCAN": -8.37, "PBEsol": -7.17}, "core's_part_of_a_in_HSE06_MHz": 2.31, "axial_b_MHz": {"HSE06": -3.23, "DD-PBE0": -3.18, "r²SCAN": -3.8, "PBEsol": -4.02}, "principal_values_in_HSE06_MHz": [-13.2, -3.6, -3.47], "axis_of_b_in_HSE06": "0.12 0.97 0.20", "quadrupole_coupling_eQVzz/h_MHz": {"HSE06": -2.59, "DD-PBE0": -2.59, "r²SCAN": -2.39, "PBEsol": -2.3}, "η_in_HSE06": 0.94}, {"nucleus": "¹⁷⁷Hf", "count": 1, "place_Å": "-0.22 -2.86 -1.65", "from_the_nearest_atom_with_the_most_spin_Å": 4.29, "neighbours": "8 O at 1.94 to 2.39 Å", "spin_on_each_atom": {"HSE06": 0.002, "DD-PBE0": 0.002, "r²SCAN": 0.003, "PBEsol": 0.004}, "spin_in_its_sphere_in_HSE06": {"d": 0.003}, "isotropic_a_MHz": {"HSE06": 6.08, "DD-PBE0": 5.99, "r²SCAN": 7.43, "PBEsol": 8.57}, "axial_b_MHz": {"HSE06": 0.6, "DD-PBE0": 0.58, "r²SCAN": 0.75, "PBEsol": 0.97}, "principal_values_in_HSE06_MHz": [7.29, 5.53, 5.43], "axis_of_b_in_HSE06": "-0.13 0.99 -0.02"}, {"nucleus": "¹⁷⁷Hf", "count": 1, "place_Å": "-0.36 0.39 2.77", "from_the_nearest_atom_with_the_most_spin_Å": 3.18, "neighbours": "8 O at 1.96 to 2.41 Å", "spin_on_each_atom": {"HSE06": -0.001, "DD-PBE0": -0.001, "r²SCAN": -0.002, "PBEsol": -0.001}, "spin_in_its_sphere_in_HSE06": {"d": -0.001}, "isotropic_a_MHz": {"HSE06": -5.4, "DD-PBE0": -5.39, "r²SCAN": -6.32, "PBEsol": -5.55}, "axial_b_MHz": {"HSE06": -0.23, "DD-PBE0": -0.23, "r²SCAN": -0.24, "PBEsol": -0.23}, "principal_values_in_HSE06_MHz": [-5.86, -5.25, -5.09], "axis_of_b_in_HSE06": "-0.66 -0.12 0.74"}, {"nucleus": "²⁹Si", "count": 1, "place_Å": "3.06 0.34 -1.55", "from_the_nearest_atom_with_the_most_spin_Å": 2.9, "neighbours": "4 O at 1.62 to 1.63 Å", "spin_on_each_atom": {"HSE06": 0.0, "DD-PBE0": 0.0, "r²SCAN": 0.0, "PBEsol": 0.0}, "isotropic_a_MHz": {"HSE06": -0.18, "DD-PBE0": -0.18, "r²SCAN": -0.08, "PBEsol": -0.07}, "axial_b_MHz": {"HSE06": -0.51, "DD-PBE0": -0.51, "r²SCAN": -0.5, "PBEsol": -0.47}, "principal_values_in_HSE06_MHz": [-1.19, 0.34, 0.31], "axis_of_b_in_HSE06": "0.82 -0.22 -0.53"}], "agreement_between_methods": {"about": "Each is against HSE06. The overlap is 1 − Σ|s − s′|/Σ(|s| + |s′|) over all atoms, and is 1 where their spins are the same. The counts and the mean are over the shells above that have a principal value of 5 MHz or more in HSE06, and the mean is of the changes' sizes, in the principal value whose axis lies nearest to that of HSE06's largest. DD-PBE0 has nearly HSE06's share of exact exchange in this host, so their agreement is little test.", "DD-PBE0": {"overlap_of_the_atoms'_spins": 0.99, "shells_with_the_same_sign_of_a": "6 of 6", "same_strongest_shell": true, "mean_change_in_the_largest_principal_value_percent": 1}, "r²SCAN": {"overlap_of_the_atoms'_spins": 0.98, "shells_with_the_same_sign_of_a": "6 of 6", "same_strongest_shell": true, "mean_change_in_the_largest_principal_value_percent": 17}, "PBEsol": {"overlap_of_the_atoms'_spins": 0.93, "shells_with_the_same_sign_of_a": "6 of 6", "same_strongest_shell": true, "mean_change_in_the_largest_principal_value_percent": 19}}, "host_crystal": {"space_group": "I4_1/amd", "primitive_cell_Å": ["3.2906 3.2906 2.9854", "-3.2906 -3.2906 2.9854", "3.2906 -3.2906 -2.9854"], "supercell_matrix": [[3, 1, 1], [-1, 0, 2], [-2, -3, -2]], "nearest_image_Å": 13.7}, "run_times": ["a rough start in PBEsol or PBEsol+U, an HSE06 relaxation, and the couplings in HSE06 and then in the three other methods, in VASP (179 atoms): 15,787 s on 16 vCPUs (AMD EPYC)."]}